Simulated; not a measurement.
{"formula": "NpPu2Cl8", "space_group": "C2/m", "property": "altermagnetism and spin splitting", "method": {"name": "r²SCAN+rVV10", "program": "dft", "known_error": "Its classing of a given order agreed with a second analysis for all 137 antiferromagnets in our tests, so it is as sure as the calculated order and structure."}, "notes": ["These values belong to the calculated collinear order, which may well not be the real one, and another order would have others.", "The values leave out spin–orbit coupling.", "The remaining notes are on the crystal's structure and ground state.", "A partly filled 5f shell has several states in r²SCAN, and a calculation can end in one that is up to 0.1 eV per atom above the lowest, with another gap and another ranking of the magnetic orders.", "The moments on plutonium are the spins alone, without the orbital moment, which opposes the spin and is usually as large or larger. The real moments on plutonium, and their order, may be quite different, or they may vanish. With five 5f electrons plutonium's real moment is about 1 μB at most, and with six it is zero, so a larger spin here doesn't mean a larger real moment.", "r²SCAN+rVV10 can choose the wrong magnetic order, or give one to a crystal that really has none."], "caution": "Some of these results are doubtful; see the notes after them.", "values": {"is_altermagnet": false, "largest_spin_moment_within_a_sphere_μB": 5.14}, "structure": {"cell": {"a": 19.769, "b": 4.292, "c": 6.638, "beta": 82.75}, "sites": [["Np", "2a", 0, 0, 0], ["Pu", "4i", 0.3336, 0, 0.6529], ["Cl", "4i", 0.0984, 0, 0.5785], ["Cl", "4i", 0.1388, 0, 0.052], ["Cl", "4i", 0.2671, 0, 0.2957], ["Cl", "4i", 0.4789, 0, 0.7535]], "relaxed_in": "r²SCAN+rVV10", "starting_structure": "a calculated one from the Alexandria database"}, "ground_state": {"method": "r²SCAN+rVV10", "program": "dft", "energy_above_hull_meV_per_atom": 196, "magnetic_order": "antiferromagnetic", "kind_of_order_is_decided_in_this_method": false}, "notes_on_the_results": {"notes": ["In the calculated order, spins are opposed in all of the Pu–Pu pairs at 4.29 Å and in half at 4.62 Å. The real crystal's pattern can be another.", "It isn't an altermagnet, since a translation takes one spin's atoms to the other's, which makes the two spins' bands the same at every k-point. It isn't ranked against other sorts of order, since a lower state was reached in which they weren't tried.", "The remaining notes are on the crystal's structure and ground state.", "The crystal's relaxation moved far from the starting structure.", "The crystal's strongest bonds, judged by their lengths, formed layers before its relaxation, and now form a three-dimensional network.", "The magnetic order is undecided, since a last start reached a state below the one that is given, and no other orders were tried there.", "Relaxed from the opposed order's symmetrised structure and larger moments, the crystal reaches a state with opposed spins that lies 801 meV per Pu below the state that is given.", "In its magnetic order, a distortion strains the crystal by up to 0.3% and shifts atoms by up to 0.03 Å, which is averaged out in the structure that is given.", "r²SCAN puts the filled 5f levels of plutonium too high and the empty ones too low, so the real gap may be much wider than r²SCAN's, as it was by 1.5 to 2 eV in our tests of three dioxides. Spin–orbit coupling, which is left out, splits the 5f bands of neptunium and plutonium, and may change the band gap markedly."]}}